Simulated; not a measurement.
{"what": "The passage of one Sn atom through monolayer h-BN with a divacancy.", "series": ["Metals through monolayer h-BN with a divacancy (the metal changes)", "Sn through openings in monolayer h-BN (the opening changes)", "Sn through sheets with a divacancy (the sheet changes)"], "method": "Plane-wave PAW DFT in our DFT code, with a smooth cutoff about 510 eV, Gaussian smearing of 0.01 eV, a dipole correction and a search for lower electronic states at each minimum and top. Structures, and every value that names no other method, are from r²SCAN+rVV10 on Γ alone, at its own lattice constant. The values of HSE06+rVV10, rev-vdW-DF2, RPBE are single points at those structures, and not their own minima or saddles. HSE06's rVV10 has our DFT code's own fitted damping. RPBE has no dispersion. The periodic cell is neutral, with one guest, and the sheet free-standing, with no substrate, metal film or field. Energies are static, with no zero-point or thermal terms, and with collinear spin and no spin–orbit coupling.", "search": "The learned potential PET-MAD-S 1.6 proposed the structures: it dropped the atom on up to ten spots of each face (or of one, where they're alike) and put it at 16 random places in the sheet, all within 2.5 Å of the defect's middle, and relaxed 3 ways through, of which 1 had its minima relaxed in DFT. The minima and tops given here were then relaxed in r²SCAN+rVV10, with every atom free and the cell fixed, the tops by a climbing elastic band. The atom was also dropped into the widest channel in r²SCAN+rVV10 itself. The path is the lowest over all those hops, which may be joined through copies by symmetry. Hops that looked far lower than the highest weren't climbed. No path was tried on which the atom stays behind in place of one of the sheet's, so a lower route may exist.", "lab_check": "The barriers are unchecked, as we found no measured one for a metal's passage through a known opening. Against related measurements, mostly on supported sheets or bulk crystals, r²SCAN+rVV10 missed two of our marks. Taking a top under the free atom's energy plus 0.3 eV as passable, it gave 4 of 5 reported outcomes (3 of them inferred with DFT's help), but not the only one that was blocked, Au at bilayer silica. For K on graphene it gave a binding 46% (0.46 eV) stronger, and a height just over 7% lower, than those on graphite, against marks of 25% and 7%. It met our marks on 6 bond lengths in graphene's holes (1.2% off on average; 4 are EXAFS fits of N-doped carbon powders) and on adatoms' sites and magnetism (5 of 6 right, but not Co's site).", "known_errors": "The search can miss a lower path or minimum. A second one, with other random starts and twice the effort, moved 5 of 58 random cases' barriers by over 0.1 eV: one down by 0.4 eV (53%), and four up by 8 to 14%. Another learned potential led DFT to a barrier over 0.1 eV lower in 2 of 27 (by 4 to 5%), and to such a deeper minimum in 1 of 28 (by 7% of its binding). Cells about twice as large moved 10 barriers by 0.05 eV on average (1.5% of their mean, but 45% of the smallest), and their binding energies by up to 7%, though the cases that depend most on the k-mesh weren't among them. In 4 cases VASP, on the same structures, differed by up to 0.02 eV in the barrier (at most 8%) and up to 0.13 eV in the binding energy (29% of that one).", "definitions": "A minimum counts if the guest has pulled none of the sheet's atoms from its place and lies within 3.3 Å of the defect's axis, or else only where no other was found. A landing is the lowest such one that an atom dropped from that side relaxed into, which can lie within the sheet, or at which the proposed paths stopped at over 0.5 Å from the middle on that side, if the way from there has the same top. A barrier is the path's top over that landing, so it leaves out the energy to get away again afterwards. The binding energy is the free atom's and the empty sheet's, less that of the deepest minimum that counts, which needn't lie on the path. A height is over the sheet's middle plane, as that lies about the atom. The solid metal is β-Sn.", "empty_sheet": {"cell": "B35N35", "unstrained_lattice_constant_A": 2.499, "faces_are_alike": true, "widest_straight_channel_radius_to_the_nuclei_A": 1.9, "buckling_A": 0.02, "cell_moment_muB": {"r²SCAN+rVV10": 0.0, "HSE06+rVV10": 0.0, "rev-vdW-DF2": 0.0, "RPBE": 0.0}, "highest_filled_and_lowest_empty_level_from_the_upper_vacuum_eV": {"r²SCAN+rVV10": [-6.04, -4.43], "HSE06+rVV10": [-6.59, -4.02]}, "about": "This is the lowest form that was found from starts near the plain cut. One whose atoms have hopped to other sites could be lower.", "largest_move_as_the_opening_relaxed_A": 0.24}, "free_atom_moment_muB": {"r²SCAN+rVV10": 2.0, "HSE06+rVV10": 2.0, "rev-vdW-DF2": 2.0, "RPBE": 2.0}, "outcome": "In r²SCAN+rVV10 the opening holds the atom 6.3 eV more tightly than the perfect sheet does, so getting away costs more than passing.", "energies": {"barrier_from_above_eV": {"r²SCAN+rVV10": 1.27, "HSE06+rVV10": 1.13, "rev-vdW-DF2": 1.44, "RPBE": 1.6}, "binding_energy_eV": {"r²SCAN+rVV10": 6.85, "HSE06+rVV10": 7.05, "rev-vdW-DF2": 6.71, "RPBE": 5.96}, "top_over_the_free_atom_eV": {"r²SCAN+rVV10": -5.57, "HSE06+rVV10": -5.92, "rev-vdW-DF2": -5.27, "RPBE": -4.35}, "deepest_minimum_over_the_solid_metal_eV": {"r²SCAN+rVV10": -3.46}, "top_over_the_solid_metal_eV": {"r²SCAN+rVV10": -2.18}, "deepest_minimum_over_an_adatom_on_the_perfect_sheet_eV": {"r²SCAN+rVV10": -6.29, "HSE06+rVV10": -6.52, "rev-vdW-DF2": -6.19, "RPBE": -5.91}, "top_over_an_adatom_on_the_perfect_sheet_eV": {"r²SCAN+rVV10": -5.02, "HSE06+rVV10": -5.38, "rev-vdW-DF2": -4.76, "RPBE": -4.31}}, "agreement": {"barrier_from_above": "The 4 functionals span 0.47 eV (37% of r²SCAN+rVV10's value), and agree on the sign.", "binding_energy": "The 4 functionals span 1.09 eV (16% of r²SCAN+rVV10's value), and agree on the sign.", "top_over_the_free_atom": "The 4 functionals span 1.57 eV (28% of r²SCAN+rVV10's value), and agree on the sign."}, "rates": {"about": "log₁₀ of the passages a second of an atom at the upper landing, by Arrhenius's law with an assumed, and not calculated, attempt frequency of 10¹³ per second. It leaves out getting away on the far side, and the atom's leaving by easier ways.", "at_100_C": {"r²SCAN+rVV10": -4.2, "HSE06+rVV10": -2.3, "rev-vdW-DF2": -6.4, "RPBE": -8.6, "spread_in_decades": 6.3}, "at_400_C": {"r²SCAN+rVV10": 3.5, "HSE06+rVV10": 4.5, "rev-vdW-DF2": 2.2, "RPBE": 1.0, "spread_in_decades": 3.5}}, "landing_from_above": {"height_A": 1.45, "nearest_neighbours_A": {"N": [2.08, 2.08]}, "guest_hirshfeld_moment_muB": 0.0, "guest_bader_charge_e": 1.09, "largest_move_of_a_sheet_atom_A": 0.65, "cell_moment_muB": {"r²SCAN+rVV10": 0.0, "HSE06+rVV10": 0.0, "rev-vdW-DF2": 0.0, "RPBE": 0.0}, "highest_filled_and_lowest_empty_level_from_the_upper_vacuum_eV": {"r²SCAN+rVV10": [-5.56, -2.52], "HSE06+rVV10": [-5.94, -2.34]}}, "top_of_the_path": {"height_A": 0.0, "nearest_neighbours_A": {"N": [2.0, 2.0], "B": [2.16, 2.16]}, "guest_hirshfeld_moment_muB": 0.0, "guest_bader_charge_e": 1.29, "largest_move_of_a_sheet_atom_A": 0.78, "cell_moment_muB": {"r²SCAN+rVV10": 0.0, "HSE06+rVV10": 0.0, "rev-vdW-DF2": 0.0, "RPBE": 0.0}, "highest_filled_and_lowest_empty_level_from_the_upper_vacuum_eV": {"r²SCAN+rVV10": [-4.63, -1.95], "HSE06+rVV10": [-5.07, -1.73]}, "energy_of_bending_the_sheet_alone_eV": 2.71}, "path": {"about": "From above to below, in r²SCAN+rVV10. Energies count from the landing from above, and the images' include the smearing's entropy.", "steps": [{"minimum_eV": 0.0, "height_A": 1.45, "nearest_neighbours_A": {"N": [2.08, 2.08]}}, {"hop": "climbed", "top_eV": 1.27, "images_height_A": [1.45, 1.24, 0.48, 0.0, -0.48, -1.24, -1.45], "images_eV": [0.0, 0.41, 1.23, 1.27, 1.23, 0.42, 0.0], "images_cell_moment_muB": [0, 0, 0, 0, 0, 0, 0]}, {"minimum_eV": 0.0, "height_A": -1.45, "nearest_neighbours_A": {"N": [2.08, 2.08]}}], "crosses_this_far_from_the_axis_A": 0.0}, "structures": {"about": "Cartesian positions in Å, from r²SCAN+rVV10, of the guest and of 24 of the sheet's atoms about its way.", "cell": [[14.996, 0.0, 0.0], [-7.498, 12.987, 0.0], [0.0, 0.0, 14.0]], "empty": ["B -1.95 2.53 0.00", "N -0.71 1.88 0.00", "N -1.90 3.98 0.00", "B 1.90 -3.95 0.00", "B 0.79 -1.63 0.00", "N 1.93 -2.51 0.00", "B 1.81 0.13 0.00", "N 3.14 -0.41 0.00", "B 0.60 2.41 0.00", "N 1.81 1.63 0.00", "B -0.63 4.66 0.00", "N 0.61 3.90 0.00", "B 3.19 -1.84 0.00", "B 4.37 0.33 0.00", "B 3.07 2.43 0.00", "N -4.39 -0.34 0.00", "B -4.35 -1.78 0.00", "N -3.07 -2.48 0.00", "B -3.17 0.42 0.00", "N -1.98 -0.32 -0.01", "N -3.20 1.85 0.00", "B -0.57 -3.87 0.00", "B -1.79 -1.72 0.00", "N -0.51 -2.38 0.00"], "landing_from_above": ["Sn -0.30 0.19 1.68", "B -1.86 2.54 0.38", "N -0.59 1.93 0.59", "N -1.88 3.97 0.09", "B 1.88 -3.96 -0.04", "B 0.69 -1.74 0.07", "N 1.89 -2.51 -0.01", "B 1.85 0.27 0.06", "N 3.12 -0.38 -0.01", "B 0.60 2.55 0.19", "N 1.82 1.73 0.05", "B -0.63 4.69 -0.03", "N 0.63 3.97 -0.06", "B 3.15 -1.82 -0.05", "B 4.37 0.35 -0.05", "B 3.10 2.49 -0.03", "N -4.38 -0.36 0.11", "B -4.37 -1.80 -0.01", "N -3.13 -2.53 -0.04", "B -3.13 0.34 0.40", "N -1.97 -0.45 0.62", "N -3.12 1.80 0.41", "B -0.60 -3.92 -0.01", "B -1.91 -1.79 0.21", "N -0.58 -2.44 0.08"], "top_of_the_path": ["Sn -0.03 0.02 0.00", "B -1.82 2.54 -0.01", "N -0.51 1.96 0.06", "N -1.86 3.99 -0.11", "B 1.86 -3.98 0.28", "B 0.57 -1.94 0.68", "N 1.85 -2.51 0.37", "B 1.96 0.47 -0.68", "N 3.10 -0.35 -0.36", "B 0.67 2.64 -0.30", "N 1.93 1.90 -0.52", "B -0.62 4.73 -0.20", "N 0.65 4.06 -0.36", "B 3.07 -1.77 0.00", "B 4.38 0.37 -0.28", "B 3.18 2.59 -0.39", "N -4.38 -0.39 0.11", "B -4.41 -1.83 0.20", "N -3.19 -2.59 0.36", "B -3.11 0.30 0.01", "N -1.95 -0.54 -0.06", "N -3.06 1.77 0.00", "B -0.65 -4.04 0.39", "B -1.95 -1.90 0.30", "N -0.68 -2.62 0.52"]}, "run_times": ["relaxation with r²SCAN+rVV10 in our DFT code (2 atoms): 4 s on 8 vCPUs (AMD EPYC).", "starting structures, relaxed by the learned potential PET-MAD-S 1.6 (70 atoms): 67 s on 4 vCPUs (AMD EPYC).", "r²SCAN+rVV10 relaxations in our DFT code, with searches for lower electronic states, 22 runs (70 to 71 atoms): 45 to 178 s each on 16 vCPUs (AMD EPYC).", "a search for resting places and paths, by the learned potential PET-MAD-S 1.6 (71 atoms): 329 s on 8 vCPUs (AMD EPYC).", "r²SCAN+rVV10 climbing elastic band in our DFT code, with a search for lower electronic states at its top (71 atoms): 279 s on 16 vCPUs (AMD EPYC).", "single points in our DFT code, with searches for lower electronic states, by r²SCAN+rVV10, rev-vdW-DF2, RPBE, 4 runs (1 to 71 atoms): 57 to 323 s each on 16 vCPUs (AMD EPYC, Intel Xeon).", "HSE06+rVV10 single point in our DFT code, started from r²SCAN+rVV10's, with searches for lower electronic states, 4 runs (1 to 71 atoms): 23 to 29 s each on one H200.", "single points in our DFT code, with searches for lower electronic states, by r²SCAN+rVV10 (70 atoms): 82 s on 16 vCPUs (AMD EPYC).", "r²SCAN+rVV10 relaxation of the solid metal in our DFT code (2 atoms): 38 s on 8 vCPUs (AMD EPYC)."]}